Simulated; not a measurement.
{"material": "amorphous SiO₂/largely crystalline HfO₂ with an oxide layer of 50% Pb and 50% Sr", "family": "dipole layers between amorphous silica and largely crystalline hafnia", "design": {"dopant": "Sr", "codopant": "Pb", "share": 50}, "added_cations_1e14_per_cm2": {"Pb": 3.63, "Sr": 3.63}, "method": "Learned potentials made this structure. NEP89 quenched the two films, and PET-MAD relaxed them, and then, with every mass set to 25 u, melted the middle of the stack at 5000 K, held it at 3200 K for 4.5 ps, cooled it to 1400 K in 9 ps and then to 100 K, and relaxed it. r²SCAN at 500 eV (PAW, Γ point, dipole correction) then relaxed it for up to 12 steps, towards 0.12 eV/Å. Atoms tagged 0 stayed where the potentials put them, and those tagged 2 moved as one body. The undoped stacks' and crystalline oxides' values were calculated beforehand in the DFT code, with the same PAW files. A threshold shift is the vacuum step of a blank, which is the same stack with a layer of HfO₂, less this stack's.", "check_against_measurements": "This method missed its check: for six elements, differences between mean shifts were 0.32 V off, where 0.25 was allowed and predicting no change gives 0.44. That supports a large change's direction, and not its size. The other quantities are unchecked. No measured shift was compared for Pb. Measured with Sr alone, in other stacks: the most negative of five caps of unknown dose (Kirsch et al., Applied Physics Letters, 2008), whose shifts were 0.25 to 0.6 V in size (Sivasubramani et al., VLSI Symposium 2007).", "limits": "There is no silicon channel, gate metal or fixed charge, and the layer was put at the interface by hand. The potentials have no explicit long-range electrostatics. PET-MAD's energies favour large dipoles more than r²SCAN's do, so it probably exaggerates differences between layers. The slab's free faces can set its gap. The melt's height is fixed by an assumed volume for each oxide, which the added thickness mostly repeats.", "note": "This is one small glass. Its step scatters from glass to glass by 0.6 to 1.2 V, depending on the layer, so only the mean of many is a prediction. A state's shares are as the DFT code divides it among the atoms, and another division would give other shares.", "zero_of_the_shifts": "The blank only adds HfO₂ to HfO₂, which should shift nothing, yet its vacuum step lies 0.26 ± 0.05 V from that of the stack with no layer, for an unknown cause. So the zero of these shifts is unsure by about that much, and those from the blank were mostly more negative than the measured ones.", "threshold_shift_of_all_cells_V": {"mean": -1.064, "standard_error": 0.081, "cells": 126, "mean_from_the_stack_with_no_layer": -0.791}, "r2SCAN": {"vacuum_step_hafnia_less_silica_eV": -1.31, "slab_gap_eV": 3.183, "highest_filled_state_shares": {"Si": 0.01, "O": 0.84, "Hf": 0.02, "Pb": 0.12, "Sr": 0.01}, "lowest_empty_state_shares": {"Si": 0.01, "O": 0.35, "Hf": 0.02, "Pb": 0.61, "Sr": 0.01}, "threshold_shift_V": -0.199, "largest_force_left_eV_per_angstrom": 0.085, "dopants": {"Pb": {"effective_coordination_number": 2.99, "oxygen_bond_angstrom": 2.3, "share_of_its_oxygens_on_Si": 0.67, "share_of_its_oxygens_on_Hf": 0.58}, "Sr": {"effective_coordination_number": 5.36, "oxygen_bond_angstrom": 2.529, "share_of_its_oxygens_on_Si": 0.68, "share_of_its_oxygens_on_Hf": 0.5}}, "Si_O_Si_bridges": 40, "oxygens_on_one_Si": 16, "O_O_bonds": 0}, "structure_from_the_learned_potentials": {"cell_angstrom": [10.5, 10.5, 29.0], "elements": "Si O O O O O O Si O Si O O Si O Si Si O O O O O O O Si O Si Si Si O Si O O Si O Si O O O Si Si O O O O O O Si Si O O O O O O Si Si O O O O O Si Si O O O O Si O Si O Si O Hf Hf O Hf Hf Hf O O Hf Hf O O Hf Hf O Hf O O O O O O O Hf O Hf Hf O O O Hf O O O O O O Hf O O Hf O O O Hf O O O Hf O O O Hf O Hf O O O O O O O Hf Hf O Hf Hf O O O O O O Pb Sr O Sr O O Pb Pb Pb Sr O Sr O O", "tags": "0001010101010001011001101010100111000001011010011110001100101100101111101222212122212212112121222111122122112211111112222221122111212121122121111111111111111111", "positions_angstrom": [[4.192, 7.309, 6.15], [10.113, 2.678, 6.826], [5.676, 0.878, 5.028], [4.49, 4.753, 12.01], [7.445, 2.252, 6.533], [2.608, 4.835, 17.721], [2.158, 2.069, 6.304], [5.855, 8.726, 13.428], [2.629, 6.923, 5.922], [2.852, 0.951, 12.079], [1.363, 6.406, 8.251], [2.362, 5.472, 10.54], [7.486, 5.762, 8.484], [6.693, 7.176, 8.371], [5.198, 10.013, 5.847], [8.109, 0.38, 9.644], [8.448, 8.192, 6.283], [7.714, 5.115, 9.937], [8.342, 6.048, 12.207], [10.499, 6.681, 5.883], [5.989, 3.708, 5.16], [3.862, 3.417, 9.808], [1.098, 7.779, 10.654], [3.377, 1.341, 7.1], [8.913, 6.269, 14.744], [1.363, 6.176, 6.623], [8.104, 9.688, 14.906], [5.959, 2.256, 5.91], [6.337, 9.315, 11.986], [1.162, 3.162, 6.986], [6.44, 9.789, 6.868], [9.021, 3.516, 11.739], [1.137, 6.347, 9.897], [8.943, 0.197, 10.976], [8.837, 1.728, 7.131], [5.156, 6.067, 5.791], [8.263, 9.516, 8.686], [6.666, 4.734, 7.53], [5.213, 7.354, 8.988], [3.482, 2.557, 14.833], [4.788, 8.552, 5.244], [6.733, 4.844, 14.148], [4.801, 5.976, 9.705], [4.737, 2.256, 7.01], [6.48, 0.468, 9.968], [1.644, 3.34, 8.542], [6.424, 5.077, 5.936], [5.475, 9.98, 10.772], [6.451, 9.724, 14.571], [1.793, 10.358, 12.586], [3.229, 1.958, 13.331], [8.926, 6.031, 7.801], [8.643, 1.626, 8.738], [3.774, 10.405, 6.516], [3.886, 4.903, 10.543], [8.906, 4.937, 11.077], [4.245, 7.67, 7.748], [7.83, 5.786, 5.436], [5.029, 8.672, 9.927], [1.404, 4.589, 6.3], [2.565, 3.847, 15.264], [7.686, 6.098, 13.729], [8.938, 6.659, 6.29], [8.978, 0.225, 6.518], [8.544, 0.776, 14.959], [2.813, 1.052, 8.597], [10.223, 5.623, 10.376], [2.596, 2.429, 9.508], [2.077, 1.893, 10.962], [2.726, 5.255, 16.152], [1.341, 6.048, 15.776], [8.029, 9.513, 7.076], [5.964, 5.119, 18.289], [9.691, 1.474, 23.545], [4.444, 9.307, 22.444], [0.945, 7.868, 23.969], [6.192, 1.472, 23.546], [9.684, 5.177, 16.242], [9.691, 6.723, 23.544], [4.383, 9.311, 20.37], [2.693, 8.191, 22.152], [7.941, 9.31, 22.448], [2.693, 6.72, 23.541], [7.794, 4.459, 16.494], [0.939, 5.428, 23.911], [0.942, 4.057, 22.443], [10.084, 5.714, 19.666], [7.937, 5.43, 23.918], [2.717, 8.331, 19.476], [1.183, 9.547, 20.352], [7.944, 2.622, 23.971], [4.993, 1.445, 19.796], [6.193, 2.943, 22.156], [8.026, 8.848, 16.33], [7.944, 7.872, 23.972], [4.442, 7.869, 23.97], [7.941, 4.06, 22.446], [10.092, 3.334, 15.63], [6.192, 3.139, 19.489], [6.066, 10.21, 19.707], [7.948, 9.452, 20.284], [2.693, 2.94, 22.151], [4.44, 2.619, 23.97], [6.231, 6.266, 19.833], [7.938, 0.181, 23.92], [9.68, 0.221, 21.961], [10.013, 4.48, 18.153], [1.01, 4.297, 20.371], [0.945, 2.619, 23.969], [2.688, 0.216, 21.959], [8.403, 8.324, 18.264], [8.295, 6.754, 19.716], [4.267, 5.79, 15.933], [2.225, 1.005, 20.083], [2.811, 10.445, 18.544], [2.796, 8.027, 17.532], [9.547, 9.976, 18.281], [0.943, 9.307, 22.443], [9.691, 8.195, 22.156], [6.188, 0.22, 21.96], [0.939, 0.178, 23.913], [4.442, 4.058, 22.443], [2.689, 5.466, 21.959], [1.378, 6.724, 19.665], [5.657, 2.773, 17.472], [6.193, 6.72, 23.545], [6.186, 5.469, 21.958], [2.813, 5.065, 19.717], [4.598, 4.167, 20.355], [2.922, 2.525, 18.931], [4.443, 0.178, 23.916], [9.855, 7.025, 17.643], [6.194, 8.193, 22.157], [5.567, 10.377, 17.757], [9.68, 5.47, 21.959], [4.182, 1.311, 17.781], [9.311, 0.552, 19.893], [9.692, 2.944, 22.156], [2.693, 1.471, 23.543], [5.863, 4.437, 16.234], [4.442, 5.427, 23.914], [6.362, 8.042, 18.697], [4.085, 6.721, 19.799], [0.433, 1.648, 19.614], [9.02, 9.109, 13.723], [7.626, 4.255, 20.312], [2.196, 8.156, 12.792], [9.215, 8.37, 11.48], [7.578, 1.484, 19.545], [9.83, 1.48, 12.798], [6.632, 7.333, 13.699], [5.027, 3.057, 14.871], [8.452, 2.096, 16.683], [0.914, 8.239, 16.403], [5.974, 3.313, 12.662], [5.072, 8.293, 16.507], [4.213, 0.325, 11.388], [1.115, 2.76, 17.449], [4.283, 8.588, 13.654], [3.181, 1.482, 16.01]]}, "structure_after_r2SCAN": {"cell_angstrom": [10.5, 10.5, 29.0], "elements": "Si O O O O O O Si O Si O O Si O Si Si O O O O O O O Si O Si Si Si O Si O O Si O Si O O O Si Si O O O O O O Si Si O O O O O O Si Si O O O O O Si Si O O O O Si O Si O Si O Hf Hf O Hf Hf Hf O O Hf Hf O O Hf Hf O Hf O O O O O O O Hf O Hf Hf O O O Hf O O O O O O Hf O O Hf O O O Hf O O O Hf O O O Hf O Hf O O O O O O O Hf Hf O Hf Hf O O O O O O Pb Sr O Sr O O Pb Pb Pb Sr O Sr O O", "tags": "0001010101010001011001101010100111000001011010011110001100101100101111101222212122212212112121222111122122112211111112222221122111212121122121111111111111111111", "positions_angstrom": [[4.192, 7.309, 6.15], [10.113, 2.678, 6.826], [5.676, 0.878, 5.028], [4.616, 4.675, 11.962], [7.445, 2.252, 6.533], [3.091, 4.718, 17.397], [2.158, 2.069, 6.304], [6.075, 8.699, 13.33], [2.629, 6.923, 5.922], [2.947, 0.906, 11.983], [1.363, 6.406, 8.251], [2.434, 5.424, 10.541], [7.486, 5.762, 8.484], [6.693, 7.176, 8.371], [5.198, 10.013, 5.847], [8.129, 0.389, 9.641], [8.448, 8.192, 6.283], [7.747, 5.094, 9.918], [8.557, 6.142, 12.06], [10.499, 6.681, 5.883], [5.989, 3.708, 5.16], [3.904, 3.393, 9.759], [1.174, 7.72, 10.633], [3.377, 1.341, 7.1], [9.213, 6.214, 14.588], [1.363, 6.176, 6.623], [8.401, 9.635, 14.721], [5.959, 2.256, 5.91], [6.481, 9.281, 11.867], [1.162, 3.162, 6.986], [6.44, 9.789, 6.868], [9.047, 3.542, 11.705], [1.219, 6.294, 9.882], [8.989, 0.253, 10.954], [8.837, 1.728, 7.131], [5.156, 6.067, 5.791], [8.263, 9.516, 8.686], [6.666, 4.734, 7.53], [5.213, 7.354, 8.988], [3.916, 2.449, 14.596], [4.788, 8.552, 5.244], [7.063, 4.801, 13.923], [4.833, 5.968, 9.696], [4.737, 2.256, 7.01], [6.503, 0.486, 9.917], [1.644, 3.34, 8.542], [6.424, 5.077, 5.936], [5.547, 9.956, 10.715], [6.738, 9.691, 14.434], [1.891, 10.34, 12.534], [3.512, 1.895, 13.138], [8.926, 6.031, 7.801], [8.643, 1.626, 8.738], [3.774, 10.405, 6.516], [3.959, 4.861, 10.53], [9.001, 4.943, 10.991], [4.245, 7.67, 7.748], [7.83, 5.786, 5.436], [5.038, 8.657, 9.911], [1.404, 4.589, 6.3], [3.041, 3.756, 14.991], [7.964, 6.112, 13.591], [8.938, 6.659, 6.29], [8.978, 0.225, 6.518], [8.811, 0.728, 14.768], [2.813, 1.052, 8.597], [10.328, 5.51, 10.252], [2.615, 2.434, 9.491], [2.104, 1.885, 10.941], [3.228, 5.165, 15.842], [1.849, 5.954, 15.424], [8.029, 9.513, 7.076], [6.58, 4.971, 17.903], [10.308, 1.261, 23.174], [5.06, 9.094, 22.073], [1.562, 7.655, 23.598], [6.809, 1.259, 23.175], [10.221, 5.009, 15.857], [10.308, 6.51, 23.173], [4.976, 9.114, 20.016], [3.31, 7.977, 21.781], [8.558, 9.097, 22.076], [3.31, 6.507, 23.17], [8.349, 4.134, 16.099], [1.556, 5.214, 23.54], [1.559, 3.843, 22.072], [10.661, 5.502, 19.302], [8.554, 5.217, 23.547], [3.286, 8.131, 19.153], [1.771, 9.363, 19.999], [8.56, 2.409, 23.6], [5.571, 1.24, 19.461], [6.81, 2.729, 21.785], [8.406, 8.754, 16.115], [8.56, 7.658, 23.601], [5.058, 7.655, 23.599], [8.558, 3.847, 22.075], [10.677, 3.205, 15.197], [6.811, 2.899, 19.177], [6.666, 9.998, 19.355], [8.578, 9.23, 19.916], [3.309, 2.727, 21.78], [5.057, 2.406, 23.599], [6.79, 6.062, 19.491], [8.554, -0.032, 23.549], [10.297, 0.008, 21.59], [10.558, 4.307, 17.75], [1.593, 4.08, 19.992], [1.562, 2.405, 23.598], [3.305, 0.003, 21.588], [8.965, 8.121, 17.964], [8.863, 6.52, 19.378], [4.785, 5.636, 15.656], [2.845, 0.842, 19.731], [3.422, 10.271, 18.217], [3.303, 7.848, 17.213], [10.213, 9.7, 17.937], [1.56, 9.093, 22.072], [10.308, 7.982, 21.785], [6.804, 0.006, 21.589], [1.556, -0.036, 23.542], [5.059, 3.844, 22.072], [3.306, 5.253, 21.588], [1.944, 6.528, 19.347], [6.277, 2.563, 17.17], [6.809, 6.507, 23.174], [6.803, 5.256, 21.587], [3.399, 4.858, 19.371], [5.232, 3.997, 19.982], [3.522, 2.375, 18.59], [5.06, -0.036, 23.544], [10.401, 6.842, 17.298], [6.81, 7.98, 21.786], [6.133, 10.185, 17.429], [10.297, 5.257, 21.588], [4.78, 1.132, 17.439], [9.953, 0.314, 19.516], [10.309, 2.731, 21.785], [3.309, 1.258, 23.172], [6.385, 4.25, 15.924], [5.059, 5.213, 23.543], [6.921, 7.864, 18.44], [4.655, 6.524, 19.427], [1.042, 1.444, 19.244], [9.286, 9.038, 13.534], [8.268, 4.004, 19.949], [2.378, 8.138, 12.72], [9.385, 8.427, 11.291], [8.177, 1.226, 19.213], [10.06, 1.55, 12.724], [6.862, 7.309, 13.652], [5.478, 2.874, 14.605], [9.066, 2.0, 16.5], [1.409, 8.157, 16.13], [6.278, 3.292, 12.357], [5.612, 8.047, 16.286], [4.256, 0.258, 11.261], [1.686, 2.61, 17.104], [4.51, 8.554, 13.581], [3.63, 1.37, 15.766]]}, "run_times": ["melt and quench of 2 cells with the learned potential PET-MAD, 64 runs (160 atoms): 3,573 to 6,079 s each on 4 vCPUs (AMD EPYC, Intel Xeon).", "r²SCAN relaxation, 128 runs (160 atoms): 104 to 586 s each on 16 vCPUs (AMD EPYC, Intel Xeon).", "HSE06 single point, 4 runs (160 atoms): 405 to 635 s each on 16 vCPUs (AMD EPYC)."]}